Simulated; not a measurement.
{"formula": "MgPdSi2", "space_group": "P2_1/m", "property": "orbital make-up of the electronic states", "method": {"name": "r²SCAN, with Löwdin's projections of the states", "program": "our DFT code", "known_error": "In our tests on 61 crystals, our DFT code and VASP agreed within 0.05 eV on a centre and 1 point on a share nine times in ten, but another choice of orbitals often changes a share by 10 to 60% of itself, and typically moves a centre by 0.1 eV, or by 0.3 for an early metal's d and 0.7 for a metal's p."}, "notes": ["Our DFT code projects the states on free atoms' orbitals, made orthogonal by Löwdin's method, and our own script averages over energy, so counts and shares are approximate.", "A shell's centre is the mean energy of the middle 80% of its filled states, over all its element's atoms, and its marks are the means around their 10% and 90% points. Its count includes its share of the bonds, so a formally empty shell has one too.", "Energies are from the Fermi level, and states are counted down to −12 eV, or −17 for Si 3p. A shell may have gaps between its marks, so its centre is a mean and needn't be a level. Weight in a distant band can pull a mark far out, and the centre too.", "Densities of states are of both spins, and are converged to about 5%, except beside narrow peaks and in dips. Those at the Fermi level are averaged over about 0.1 eV, so beside a steep edge they take in its tail.", "The rest of the states lies in shells that aren't named, such as most elements' outer s, or in no orbital, as between the atoms. Most metals' empty p shells aren't projected on, so their neighbours' counts and shares take in part of that weight."], "structure": {"cell": {"a": 3.814, "b": 3.69, "c": 9.406, "beta": 96.35}, "sites": [["Mg", "2e", 0.1575, 0.25, 0.2127], ["Pd", "2e", 0.3, 0.25, 0.6767], ["Si", "2e", 0.4055, 0.25, 0.932], ["Si", "2e", 0.7509, 0.25, 0.5022]], "relaxed_in": "r²SCAN", "starting_structure": "a calculated one from the Alexandria database"}, "values": {"filled_shells": {"Pd 4d": {"electrons_per_atom": 9.3, "centre_eV": -4.44, "lower_mark_eV": -6.1, "upper_mark_eV": -2.4}, "Si 3p": {"electrons_per_atom": 3.1, "centre_eV": -4.02, "lower_mark_eV": -8.5, "upper_mark_eV": -0.8}}, "states_at_the_fermi_level_per_eV_per_atom": 0.23, "mean_states_per_eV_per_atom_in_ranges_from_the_fermi_level": {"−1.5 to 0 eV": 0.35, "−0.3 to 0 eV": 0.26, "0 to 0.3 eV": 0.21, "0 to 1.5 eV": 0.23}, "shares_at_the_fermi_level_percent": {"Si 3p": 60, "Pd 4d": 18, "the rest": 23}, "states_at_the_fermi_level_per_eV_per_atom_of_its_element": {"Pd 4d": 0.16, "Si 3p": 0.27}}, "ground_state": {"method": "r²SCAN", "program": "our DFT code", "energy_above_hull_meV_per_atom": 111, "magnetic_order": "none"}, "notes_on_the_results": {"notes": ["Within 1.5 eV of the Fermi level the density of states, per eV and atom and averaged over about 0.1 eV, is highest (0.42) at −0.55 eV. Within 1.5 eV of the Fermi level it is lowest (0.19) at +0.55 eV."]}, "run_times": {"this_property": ["Our DFT code, r²SCAN single point with density of states (8 atoms, 360 k-points, 2,142-point k-mesh for the density of states): 20 s on 16 vCPUs (AMD EPYC)."]}}